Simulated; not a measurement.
{"formula": "Rb3Cr(O2)4", "space_group": "I-42m", "property": "electric field gradients and quadrupole couplings", "method": {"name": "r²SCAN", "program": "dft", "known_error": "In our tests on 74 crystals, none a known magnet or with a U, 83 quadrupole couplings lay typically 10% from the measured ones, but small ones can be far off, and in four salts with nearly degenerate d orbitals Fe's Mössbauer splittings were mostly 1.6 to 3 times too large."}, "notes": ["The gradients are for atoms at rest. Vzz is the tensor's principal value of largest size. A coupling is the size of eQVzz/h, for the isotope's tabulated quadrupole moment Q (Stone, IAEA, INDC(NDS)-0833, 2021). A site's number counts its element's sites in the structure's order.", "The gradients are those of the magnetic state, whose order, uneven filling of the orbitals or slight distortion can give a site a gradient or an asymmetry that the structure's symmetry forbids. Where it makes a site's atoms differ, the largest is given. An NQR line leaves out the hyperfine field of that order, which would split it.", "The remaining notes are on the crystal's structure and ground state.", "r²SCAN can choose the wrong magnetic order, or give one to a crystal that really has none."], "caution": "Some of these results are doubtful; see the notes after them.", "values": {"sites": {"Rb1": {"Vzz_1e21_V_per_m2": -0.62, "asymmetry": 0.0, "Vzz_axis": "along c", "isotope": "87Rb", "quadrupole_coupling_size_MHz": 1.99, "highest_NQR_line_MHz": 0.995}, "Rb2": {"Vzz_1e21_V_per_m2": 6.73, "asymmetry": 0.0, "Vzz_axis": "along c", "isotope": "87Rb", "quadrupole_coupling_size_MHz": 21.7, "highest_NQR_line_MHz": 10.9}, "Cr": {"Vzz_1e21_V_per_m2": -1.31, "asymmetry": 0.0, "isotope": "53Cr", "quadrupole_coupling_size_MHz": 4.77, "highest_NQR_line_MHz": 2.38}, "O1": {"Vzz_1e21_V_per_m2": 25.3, "asymmetry": 0.83, "isotope": "17O", "quadrupole_coupling_size_MHz": 15.6, "highest_NQR_line_MHz": 4.25}, "O2": {"Vzz_1e21_V_per_m2": 27.7, "asymmetry": 0.66, "isotope": "17O", "quadrupole_coupling_size_MHz": 17.2, "highest_NQR_line_MHz": 4.8}}}, "structure": {"cell": {"a": 6.979, "c": 7.793}, "sites": [["Rb", "2a", 0, 0, 0], ["Rb", "4d", 0, 0.5, 0.25], ["Cr", "2b", 0, 0, 0.5], ["O", "8i", 0.1288, 0.1288, 0.3245], ["O", "8i", 0.1976, 0.1976, 0.4862]], "relaxed_in": "r²SCAN", "starting_structure": "a calculated one from the Materials Cloud three-dimensional crystals database, as copied in the data set Massive Atomic Diversity"}, "ground_state": {"method": "r²SCAN", "program": "dft", "energy_above_hull_meV_per_atom": 231, "magnetic_order": "ferromagnetic", "kind_of_order_is_decided_in_this_method": false}, "notes_on_the_results": {"notes": ["Where the asymmetry is near 1, Vzz's sign and axis say little.", "The remaining notes are on the crystal's structure and ground state.", "The magnetic order is undecided, since the lowest states are too close to rank with confidence.", "The gap depends on the order: in r²SCAN and on the same k-points, another state, with opposed spins and no net moment, has a gap that is 0.06 eV wider.", "Without a U, the gap in r²SCAN of a compound with moments on an open d shell can be several times too narrow."]}, "run_times": {"this_property": ["r²SCAN single point with electric field gradients (12 atoms, 192 k-points, spin-polarised): 27 s on 4 vCPUs (Intel Xeon)."]}}